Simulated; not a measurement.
{"formula": "SrFe2Rh3", "space_group": "P6/mmm", "property": "magnetic ground state among collinear orders", "method": {"name": "r²SCAN", "program": "dft", "known_error": "On metals of V to Ni other than oxides and halides in our tests, it told rightly whether a magnet has a net moment or is an antiferromagnet in 82 of 96, made strong magnets' net moments 14% too large on average, and gave moments to 13 of 22 that have no magnetic order. Its competing phases and elements may have used any of our builds. Put on one zero, their energies agreed within 0.13 meV per atom in nine of ten, but about one magnetic run in fifty ended in another state."}, "notes": ["The moments are spins alone, and a site's is that within a sphere whose radius is about 0.4 of its atom's shortest bond.", "The polarisation is averaged over about 0.1 eV.", "Moments that are too large can reverse the polarisation's sign, as they do in iron.", "r²SCAN puts the magnetic metals Cr, Fe and Co too low in energy beside many of their compounds, so one that has been made can seem unstable, most of all where that element is among its competing phases.", "In our tests r²SCAN made most magnetic metals' net moments too large, a few by over half. A weak moment can be several times too large, and even a large one may not be real."], "caution": "Some of these results are doubtful; see the notes after them.", "structure": {"cell": {"a": 5.567, "c": 3.855}, "sites": [["Sr", "1a", 0, 0, 0], ["Fe", "2c", "1/3", "2/3", 0], ["Rh", "3g", 0.5, 0, 0.5]], "relaxed_in": "r²SCAN", "starting_structure": "a calculated one from the Alexandria database"}, "values": {"magnetic_order": "ferromagnetic", "kind_of_order_is_decided_in_this_method": true, "net_moment_μB_per_formula_unit": 7.98, "magnetisation_T": 0.9, "site_moments_μB": {"Sr": -0.08, "Fe": 3.28, "Rh": 0.6}, "spin_polarisation_at_fermi_level_percent": 21, "list_of_orders": [{"order": "parallel spins", "energy_meV_per_magnetic_atom": 0}, {"order": "spins opposed in 1/3 of the Fe–Fe pairs at 3.21 Å, none at 3.86 Å and 2/3 at 6.43 Å", "energy_meV_per_magnetic_atom": 8.1}, {"order": "spins opposed in 1/3 of the Fe–Fe pairs at 3.21 Å, none at 3.86 Å and all at 6.43 Å", "energy_meV_per_magnetic_atom": 19.8}, {"order": "spins opposed in 2/3 of the Fe–Fe pairs at 3.21 Å, none at 3.86 Å and none at 6.43 Å", "energy_meV_per_magnetic_atom": 27}, {"order": "spins opposed in all of the Fe–Fe pairs at 3.21 Å, none at 3.86 Å and all at 6.43 Å", "energy_meV_per_magnetic_atom": 50}]}, "ground_state": {"method": "r²SCAN", "program": "dft", "energy_above_hull_meV_per_atom": 92}, "notes_on_the_results": {"notes": ["By their coarse meshes of k-points, the list's energies can be several meV off.", "This is the lowest state found from 11 collinear starts. The list's distances and energies, per Fe, are from rougher runs with fewer k-points, on the structure relaxed from parallel spins. With the two compared states relaxed and with the full k-points, the best other state lies 4.6 meV per Fe higher. The list leaves out further states, from +37 up."]}}